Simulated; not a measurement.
{"formula": "K3Cu2Cl6", "space_group": "Immm", "property": "magnetic ordering temperature, exchange couplings and magnons", "method": {"name": "r²SCAN linear response, with a classical Monte Carlo", "program": "The DFT code and UppASD 6.0.2"}, "notes": ["These values belong to the calculated collinear order, which may well not be the real one, and another order would have others.", "The spins are turned slightly, with all the electrons free to relax, and the energy is mapped on E = −Σ J e·e over pairs of unit vectors, so a positive J favours parallel spins.", "The response leaves out the U with which the crystal was relaxed.", "The Curie–Weiss temperature is much rougher than an ordering temperature, and can have the wrong sign where couplings compete.", "A coupling's neighbours are the number of such pairs that an atom of its first site has, on average.", "The remaining notes are on the crystal's structure and ground state.", "r²SCAN+U+rVV10 can choose the wrong magnetic order, or give one to a crystal that really has none."], "caution": "Some of these results are doubtful; see the notes after them.", "structure": {"cell": {"a": 4.623, "b": 4.705, "c": 24.986}, "sites": [["K", "2a", 0, 0, 0], ["K", "4i", 0, 0, 0.1794], ["Cu", "4i", 0, 0, 0.3982], ["Cl", "4i", 0, 0, 0.3029], ["Cl", "4j", 0.5, 0, 0.0853], ["Cl", "4j", 0.5, 0, 0.4189]], "relaxed_in": "r²SCAN+U+rVV10 (U = 3 eV on Cu)", "starting_structure": "a calculated one from the Alexandria database"}, "values": {"neel_temperature_K": 54, "mean_field_temperature_K": 89, "curie_weiss_temperature_K": -16, "model_keeps_the_order": true, "magnon_bandwidth_meV": 193, "mean_spins_with_what_they_induce_μB": {"Cu": 0.31}, "chief_couplings": [{"pair": "Cu–Cu", "distance_Å": 4.62, "neighbours": 2, "spins": "opposed", "J_meV": -1.53}, {"pair": "Cu–Cu", "distance_Å": 4.71, "neighbours": 2, "spins": "parallel", "J_meV": 1.19}, {"pair": "Cu–Cu", "distance_Å": 5.09, "neighbours": 1, "spins": "opposed", "J_meV": 0.01}, {"pair": "Cu–Cu", "distance_Å": 6.6, "neighbours": 4, "spins": "opposed", "J_meV": -3.35}, {"pair": "Cu–Cu", "distance_Å": 9.41, "neighbours": 2, "spins": "parallel", "J_meV": 2.3}, {"pair": "Cu–Cu", "distance_Å": 10.37, "neighbours": 4, "spins": "parallel", "J_meV": 0.68}, {"pair": "Cu–Cu", "distance_Å": 10.49, "neighbours": 4, "spins": "opposed", "J_meV": 1.31}, {"pair": "Cu–Cu", "distance_Å": 10.49, "neighbours": 4, "spins": "half opposed", "J_meV": 0.0}, {"pair": "Cu–Cu", "distance_Å": 14.12, "neighbours": 2, "spins": "parallel", "J_meV": -1.12}]}, "ground_state": {"method": "r²SCAN+U+rVV10", "program": "dft", "energy_above_hull_meV_per_atom": 17, "magnetic_order": "antiferromagnetic"}, "notes_on_the_results": {"notes": ["No d or f shell in it has a moment of over 0.25 μB, so the model takes the atoms with the largest moments for its spins. Such moments needn't act as rigid spins, so its temperatures may be far off.", "An oxide or a halide without a gap is often a false metal, whose couplings can be far from the real crystal's.", "In this calculation it is a metal.", "All of one atom's couplings add up to: Cu +23.0 meV. In such a sum each counts as positive where it favours this order. The model fades them out between 12 and 24 Å, and each sum is of the faded ones, though the chief couplings are given whole. In the model, parallel spins lie 14 meV per spin above this order, with the structure held.", "In the model this order is stable against every small turn, so no spiral, canting or other order lies lower. But the DFT code, with all the couplings that its k-mesh gives and none faded out, warned that the order is unstable. So it is doubtful that the order holds, though the model keeps it.", "In one direction its order has next to no stiffness, since its layers or chains are hardly coupled or since couplings cancel, and a lone layer or chain of such spins never quite orders. So the Monte Carlo's figure is only an estimate: the temperature at which the order spreads across the finite sample that was simulated, or across one of its layers. Whether and where the real crystal orders would depend on its anisotropy and on quantum fluctuations, which are left out.", "The magnons are from linear spin-wave theory without anisotropy, and long waves travel at 100 km/s in the fastest direction. The long waves' speed in the slowest direction couldn't be settled. But the long waves depend too much on distant couplings for that to be given as a value. The higher magnons would be broadened by the electrons' spin flips. The model holds these small moments at a fixed size, so its magnons may be far off.", "The response is on a k-mesh of 225 points, with a smearing of 0.1 eV.", "Moments this small change their size as they turn, which the model leaves out, so the temperatures may be wrong by a factor of two or more.", "A metal's distant couplings converge slowly. In our test on 142 metals of up to 16 atoms, by the force theorem, a k-mesh 1.5 times as fine, with the couplings faded out by 36 Å, changed the mean-field temperature by a median 1%. It changed those stiffnesses and magnon speeds that we would give as values by a median 3%, and one in ten by over 14%, and it reversed the order's stability against small turns in 9 of the metals.", "The remaining notes are on the crystal's structure and ground state.", "The crystal's relaxation began in space group C2/m with 11 atoms in the primitive cell, and ended within 0.03 Å of the higher symmetry of space group Immm.", "The crystal comes out as a metal with its U, which suits insulators: a U favours moments, and an order of charges or orbitals that would open a gap can be missed."]}, "run_times": {"this_property": ["r²SCAN single point (22 atoms, 36 k-points, spin-polarised, light settings): 26 s on 16 vCPUs (Intel Xeon).", "r²SCAN single point with exchange couplings (22 atoms, 225 k-points, spin-polarised): 5.1 min on 16 vCPUs (Intel Xeon).", "UppASD, classical Heisenberg Monte Carlo temperature scan with the model's ground state and spin waves (4 spins and 840 couplings per cell, supercells of some thousands of spins): 4.4 min on 2 vCPUs (AMD EPYC).", "Together these used 97 vCPU-minutes."]}}